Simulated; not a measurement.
{"formula": "ZnSc2S4", "space_group": "Fd-3m", "property": "the gap, split-off energies, and Rashba and valley splittings of an insulator", "method": {"name": "a study of the band edges with spin–orbit coupling, starting from the crystal as relaxed in r²SCAN", "program": "dft", "settings": {"functional": "r2SCAN"}, "run_in": "r²SCAN with spin–orbit coupling", "as_run": ["The DFT code calculated the crystal again in r²SCAN with spin–orbit coupling, self-consistently and with no atom moved."], "in_general": "The DFT code finds the band edges self-consistently with spin–orbit coupling, on the ground state's structure. A Rashba or other linear coefficient is half the slope at which the spins' branches part, from where time reversal joins them. In r²SCAN, split-off energies lie typically 5% under the measurements in Carrier and Wei (arXiv:cond-mat/0403409). One giant Rashba splitting matches Sakano's photoemission (arXiv:1205.3005). The gaps are too narrow. The DFT code gives the levels and spins. Our own scripts take their differences and slopes, and take the crystal field out of a split-off energy by Hopfield's model."}, "notes": ["The DFT code calculated the crystal again in r²SCAN with spin–orbit coupling, self-consistently and with no atom moved.", "The crystal has an inversion, which with time reversal keeps every level twofold, so no band's spins are split."], "structure": {"origin_choice": 2, "cell": {"a": 10.491}, "sites": [["Zn", "8a", 0.125, 0.125, 0.125], ["Sc", "16d", 0.5, 0.5, 0.5], ["S", "32e", 0.2545, 0.2545, 0.2545]], "relaxed_in": "r²SCAN", "starting_structure": "a calculated one from the Materials Project"}, "values": {"band_gap_with_spin–orbit_coupling_in_r²SCAN_in_eV": 0.9, "split-off_energy_of_the_valence_edge_in_r²SCAN_in_eV": 0.088, "spin_splitting_at_the_valence_edge_in_r²SCAN_in_meV": 0, "linear_coefficient_of_the_valence_edge's_spin_splitting_in_r²SCAN_in_eV_Å": 0, "share_of_Rashba's_pattern_in_the_valence_edge's_spins_in_r²SCAN_in_%": 0, "share_of_the_valence_edge's_spins_on_one_axis_in_r²SCAN_in_%": null, "overall_share_of_the_valence_edge's_spins_on_one_axis_in_r²SCAN_in_%": null, "split-off_energy_of_the_conduction_edge_in_r²SCAN_in_eV": null, "spin_splitting_at_the_conduction_edge_in_r²SCAN_in_meV": 0, "linear_coefficient_of_the_conduction_edge's_spin_splitting_in_r²SCAN_in_eV_Å": 0, "share_of_Rashba's_pattern_in_the_conduction_edge's_spins_in_r²SCAN_in_%": 0, "share_of_the_conduction_edge's_spins_on_one_axis_in_r²SCAN_in_%": null, "overall_share_of_the_conduction_edge's_spins_on_one_axis_in_r²SCAN_in_%": null, "valley_splitting_of_the_valence_edge_in_r²SCAN_in_meV": 0}, "notes_on_the_results": {"notes": ["Band gap with the coupling: 0.90 eV, direct, at Γ, against 0.93 eV without it.", "Without the coupling, the valence edge at Γ is a threefold level. With it, the edge there is fourfold, counting spins, and a twofold level lies 88 meV lower, which is the split-off energy.", "Without the coupling, the conduction edge isn't a threefold level that lies clear of the other bands, so it gets no split-off energy."]}, "run_times": {"this_calculation": ["r²SCAN+SOC single point with band energies (14 atoms, 4×4×4 k-mesh, with a search for the band edges over many further k-points): 9 s on 16 vCPUs (AMD EPYC)."]}}